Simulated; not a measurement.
{"formula": "Ca4AuSn3", "space_group": "P4/mmm", "property": "surface energy and work function", "of": {"face": "(1 0 0)", "terminations": ["half a plane of Ca, with AuSn3 at 1.78 Å beneath it as cut", "half a plane of Ca, with AuSn3 at 1.78 Å beneath it as cut"]}, "method": {"name": "r²SCAN on a slab", "program": "dft", "known_error": "In our r²SCAN tests, work functions were 0.2 eV too low on average and up to 0.7 (37 faces of 16 crystals), and five elements' mean surface energies within 21% of measurement; compounds' are untested."}, "notes": ["The surface stress is rough: in our test on one face of a metal, it went from 0.8 to 1.9 N/m with the mesh and the thickness.", "The cut leaves half of one plane on each side, and a face that ends in a whole plane can have very different values.", "The slab's two sides end in the same planes, but their atoms may lie differently, so its energy and stress are their means, and any pair of numbers has one for each.", "The slab is bare and stoichiometric. A learned potential (PET-OMat) chose its cut and starting positions, from which r²SCAN relaxed it, with its middle held. A reconstruction may have been missed, and no other thickness was tried.", "The values leave out spin–orbit coupling."], "values": {"mean_surface_energy_J_per_m2": 0.96, "work_function_eV": [2.66, 3.01], "mean_tensile_surface_stress_averaged_over_directions_N_per_m": 0.0, "outer_atoms_move_out_from_slab_middle_A": [{"Ca": -0.23}, {"Ca": -0.15}]}, "structure": {"cell": {"a": 3.552, "c": 16.997}, "sites": [["Ca", "2g", 0, 0, 0.108], ["Ca", "2g", 0, 0, 0.3671], ["Au", "1c", 0.5, 0.5, 0], ["Sn", "1d", 0.5, 0.5, 0.5], ["Sn", "2h", 0.5, 0.5, 0.2367]], "relaxed_in": "r²SCAN", "starting_structure": "a calculated one from the Alexandria database", "slab": {"atoms": 24, "thickness_A": 10.7, "surface_cell": {"a": 3.55, "b": 17.0, "gamma": 90.0}}}, "ground_state": {"method": "r²SCAN", "program": "dft", "energy_above_hull_meV_per_atom": 51, "magnetic_order": "none"}, "notes_on_the_results": {"notes": ["The cut breaks 19.9 Ca–Sn (3.33 to 3.38 Å), 6.6 Ca–Au (3.11 Å), 6.6 Ca–Ca (3.55 Å), 5.0 Sn–Sn (3.55 Å) and 1.7 Au–Au (3.55 Å) bonds per nm², for the two new faces together.", "Another cut of this face gives 0.89 J/m², as the mean of its two sides.", "Another cut of this face gives 1.0 J/m²."]}, "run_times": {"this_property": ["The learned potential PET-OMat, first guess at the structure, which DFT may not use (8 atoms): 11 s on 4 vCPUs (AMD EPYC).", "The learned potential PET-OMat, screening and relaxations of candidate slabs, 3 runs (at most 112 atoms): from 26 s (1 face) to 5.5 min (15 faces) on 16 vCPUs (AMD EPYC), summing to 6.5 min.", "r²SCAN relaxation in a fixed cell, 6 runs (cell with vacuum): from 31 s (16 atoms, 64 k-points, 4 steps) to 1.7 min (24 atoms, 33 k-points, 6 steps) on 16 vCPUs (Intel Xeon), summing to 7.2 min.", "r²SCAN single point, 10 runs: from 24 s (8 atoms, 1,216 k-points) to 2.6 min (24 atoms, 64 k-points, cell with vacuum) on 16 vCPUs (Intel Xeon), summing to 12 min.", "Together these used 6.9 vCPU-hours.", "These runs were for 6 cuts of its faces together."]}}